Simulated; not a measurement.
{"formula": "Ge8Te7Se", "space_group": "R3m", "property": "pair of antisites", "of": {"defect": "Ge and Te on each other's sites", "charge": 0}, "method": {"name": "r²SCAN+rVV10 supercell, relaxed in a fixed cell", "program": "dft", "known_error": "It wasn't checked against measurement; in seven tests a larger cell changed it by up to 0.34 eV, and may change it by more where the two atoms aren't neighbours or leave their sites."}, "notes": ["Two nearby atoms of unlike elements, from among Ge and Te, were exchanged in a supercell of 64 atoms that repeats every 12.0 Å, and all atoms were relaxed in the fixed cell.", "Only the neutral defect was calculated, though in a crystal with a gap a charged one may cost less.", "An element's sites are numbered in the order in which the structure lists them.", "The values leave out spin–orbit coupling."], "caution": "The crystal's structure or ground state is in some doubt; see the notes after the results.", "values": {"energy_to_exchange_two_nearby_atoms_eV": 1.25}, "structure": {"cell": {"a": 8.284, "c": 21.624}, "sites": [["Ge", "3a", 0, 0, 0], ["Ge", "3a", 0, 0, 0.4993], ["Ge", "9b", 0.1585, 0.8415, 0.8318], ["Ge", "9b", 0.1654, 0.8346, 0.334], ["Te", "3a", 0, 0, 0.2663], ["Te", "9b", 0.1665, 0.8335, 0.0991], ["Te", "9b", 0.1666, 0.8334, 0.5991], ["Se", "3a", 0, 0, 0.7716]], "relaxed_in": "r²SCAN+rVV10", "starting_structure": "an ordered model of a disordered alloy, made by putting other elements into a structure from the Materials Project or the Crystallography Open Database and relaxing it with the learned potential PET-OMat"}, "ground_state": {"method": "r²SCAN+rVV10", "program": "dft", "energy_above_hull_meV_per_atom": 37, "magnetic_order": "none"}, "notes_on_the_results": {"notes": ["The cheapest pair is Ge1–Te3 (2.80 Å), whose exchange takes 1.25 eV.", "The mean distance to the atoms that were nearest to each site goes from 2.80 to 2.93 Å with Te on Ge1's site (1 Ge and 2 Te, which end at 2.63 to 3.08 Å) and from 2.81 to 2.65 Å with Ge on Te3's site (1 Te and 2 Ge).", "The crystal's gap in r²SCAN+rVV10 is 0.43 eV, and the swap leaves no level deep in it, and no free electrons or holes.", "The final run's finer k-points raised the swap's energy by 0.12 eV, which is included. A learned potential (PET-OMat) gave DFT its first guesses, and found no other low minimum by pushing the atoms around this pair, leaving aside any in which it goes back. Also relaxed: Ge4–Te3 (2.82 Å), 0.01 eV higher; Ge3–Te2 (2.84 Å), 0.01 eV higher; Ge2–Te2 (2.80 Å), 0.03 eV higher; Ge4–Te1 (2.79 Å), 0.03 eV higher; Ge2–Te3 (3.22 Å), 0.44 eV higher; Ge1–Te2 (3.21 Å), 0.46 eV higher; Ge4–Te2 (3.20 Å), 0.47 eV higher; Ge3–Te3 (3.19 Å), 0.49 eV higher; Ge3–Te1 (3.33 Å), 0.51 eV higher; Ge2–Te1 (5.04 Å), 0.86 eV higher; Ge1–Te1 (5.00 Å), 0.91 eV higher; Ge2–Te1 (5.25 Å), 1.04 eV higher.", "The remaining notes are on the crystal's structure and ground state.", "In r²SCAN+rVV10, a gap as narrow as this crystal's is often half the real one, or less."]}, "run_times": {"this_property": ["The learned potential PET-OMat, relaxations of a supercell with an antisite pair (64 atoms, 13 defect positions): 40 s on 16 vCPUs (AMD EPYC).", "r²SCAN+rVV10 relaxation in a fixed cell, 11 runs (64 atoms, 2×2×2 k-mesh): from 33 s (6 steps) to 3.4 min (7 steps) on 16 vCPUs, summing to 15 min.", "r²SCAN+rVV10 relaxation in a fixed cell, 3 runs (64 atoms, 2×2×2 k-mesh): from 4 s (5 steps) to 5 s (8 steps) on one H100 GPU, summing to 15 s.", "r²SCAN+rVV10 single point, 2 runs (64 atoms, 2×2×2 k-mesh, spin-polarised): 5 s each on one H100 GPU.", "r²SCAN+rVV10 single point, 17 runs (64 atoms): from 47 s (2×2×2 k-mesh, spin-polarised) to 4.8 min (32 k-points) on 16 vCPUs, summing to 28 min.", "r²SCAN+rVV10 single point, 14 runs: from 20 s (16 atoms, 32 k-points) to 6.1 min (64 atoms, 2×2×2 k-mesh, spin-polarised) on 4 vCPUs, summing to 40 min.", "Together these used 14 vCPU-hours and 24 s of an H100.", "Its runs, timed or not, include those on the perfect crystal."]}}